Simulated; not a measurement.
{"formula": "Fe2NiCu", "space_group": "Pmmm", "property": "optical response and colour of a metal", "method": {"name": "r²SCAN", "program": "dft", "known_error": "In our tests on 21 metals, its reflectance near 633 nm missed the measured one by 4 percentage points in the median, but by 19 to 28 in copper, TiN and AuAl₂, and in an earlier test by 38 in VN."}, "notes": ["The spectrum is that of independent particles, without local fields or spin–orbit coupling. The free electrons' damping isn't calculated, but taken as 0.1 eV. The transitions between bands are smeared by 0.1 eV, and their lifetimes, which would smooth peaks and dips, are left out.", "A reflectance is a flat surface's at normal incidence, and the colour is that of its mirror reflection in daylight. They and ε are means over polarisations. The film is free-standing and has that mean ε, and the sunlight is AM1.5G. The sphere is far smaller than the wavelength, and a value for a range is a mean over photon energy.", "r²SCAN puts the filled d bands of Cu too high, so any transitions from them begin too low, in a true metal by some tenths of an eV. These are the figures of the magnetic order that is given, and can change much with that order. The plasma energy and colour can be far off if the moments are false.", "The lowest plasmon is taken as the first energy at which ε₁ rises through zero with an ε₂ under 2, or under 5 if that zero is sharp. The strongest peak of energy loss can lie far higher. Over 8 eV ε₁ often grazes zero, so the plasmon can be many eV wide, and another zero could have counted. Its energy hasn't been tested against measurement.", "The remaining notes are on the crystal's structure and ground state.", "r²SCAN puts the magnetic metals Cr, Fe and Co too low in energy beside many of their compounds, so one that has been made can seem unstable, most of all where that element is among its competing phases.", "r²SCAN can give a metal moments that are too large, or that the real one lacks, and can choose the wrong order."], "structure": {"cell": {"a": 2.512, "b": 3.655, "c": 4.985}, "sites": [["Fe", "2q", 0, 0, 0.2445], ["Ni", "1f", 0.5, 0.5, 0], ["Cu", "1h", 0.5, 0.5, 0.5]], "relaxed_in": "r²SCAN", "starting_structure": "a calculated one from the Alexandria database"}, "values": {"unscreened_plasma_energy_of_free_electrons_eV": 6.73, "least_unscreened_plasma_energy_over_polarisations_eV": 6.38, "polarisation_of_plasmon_and_onset": "none, as they are those of the mean ε", "lowest_plasmon_eV": 11.93, "interband_onset_eV": null, "reflectance_percent": {"450 nm": 55, "550 nm": 60, "633 nm": 61, "650 nm": 60}, "permittivity_at_633_nm": {"ε1": -5.8, "ε2": 22}, "interband_ε2": {"0.5 eV": 44, "0.75 eV": 24, "1 eV": 17, "1.25 eV": 19, "1.5 eV": 20, "2 eV": 21, "3 eV": 14, "5 eV": 6.2}, "plasmonic_quality_−ε1/ε2_at_633_nm": 0.26, "colour_CIELAB": {"L*": 82, "a*": -1, "b*": 4, "C*": 4}, "sunlight_absorbed_by_an_opaque_piece_percent": 34, "daylight_through_a_10_nm_film_percent": 22, "width_of_hyperbolic_range_eV": 0.0, "absorption_of_a_small_sphere_in_water_um2_per_um3": {"400 to 700 nm": 16, "700 to 1350 nm": 5.5}, "mean_interband_ε2_from_800_to_2500_nm": 22}, "ground_state": {"method": "r²SCAN", "program": "dft", "energy_above_hull_meV_per_atom": 70, "magnetic_order": "ferromagnetic"}, "notes_on_the_results": {"notes": ["The free electrons' plasma energy is 6.73 eV (6.9 along a, 6.9 along b and 6.4 along c). With the transitions between bands, the lowest plasmon lies at 11.93 eV, where the mean ε₁ rises through zero and ε₂, with the free electrons' part, is 1.8.", "Up to 8 eV, the mean ε₂ of the transitions between bands has a local peak of 22 at 1.8 eV. It is already over 1 at 0.3 eV, the lowest energy that is looked at, so no onset is given. A clear window, in which it stays under 1 just above the plasmon, is looked for only where the plasmon lies under 5 eV.", "At 633 nm, depending on the polarisation, it reflects 61% along a, 58% along b and 63% along c, a contrast of 5 points.", "The absorption of a small sphere of it in water has no strong, clear peak between 0.5 and 5 eV, but rises to 81 μm² per μm³ by 5 eV. The sphere's plasmon needs ε₁ near −3.5 and a small ε₂.", "From 7.02 eV to 7.40 eV, ε₁ is negative for one polarisation and positive for another, and that is the widest of several such stretches. But to count as hyperbolic it has to be larger in size than ε₂ in both, and no such range is 0.05 eV wide. Within that stretch it comes nearest at 7.28 eV, where ε is −1.1 + 4.3i along a, 0.56 + 4.4i along b and −0.76 + 3.8i along c."]}, "run_times": {"this_property": ["r²SCAN single point with independent-particle optics (4 atoms, 4,446 k-points, 2,223-point k-mesh for the optics, 71 bands, k·p interpolation between the k-points, spin-polarised): 83 s on 16 vCPUs (AMD EPYC)."]}}